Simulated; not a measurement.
{"formula": "Bi3SbSe3", "space_group": "P2_1/m", "property": "Bader charges", "method": {"name": "r²SCAN+rVV10, with Bader's analysis of the density", "program": "our DFT code", "known_error": "In our tests on over 100 crystals, our DFT code's and VASP's mean charges of an element differed by 0.01 e in the median, and by about 0.3 e at most, in perchlorates, where our DFT code's match a calculation with all the electrons."}, "notes": ["Sites are numbered by element in the order of the structure's list, and are given only where an element's atoms differ by 0.05 e or more.", "A Bader charge is not an oxidation state: in a salt it's usually smaller, and in an alloy it also counts how the atoms share the space.", "Our own script averages the atoms' charges, and gives any maximum of the density on a bond between two like atoms of a non-metal or metalloid to those atoms.", "The values leave out spin–orbit coupling.", "The remaining notes are on the crystal's structure and ground state.", "Without spin–orbit coupling, the gap in r²SCAN+rVV10 of a compound of Pb, Bi or Po can be far wider than the real one, as it is in PbTe and Bi₂Te₃.", "With spin–orbit coupling a gap in r²SCAN+rVV10 is usually too narrow, so it needn't be nearer the real one than the gap without."], "structure": {"cell": {"a": 8.706, "b": 4.248, "c": 12.115, "beta": 91.63}, "sites": [["Bi", "2e", 0.0985, 0.25, 0.1468], ["Bi", "2e", 0.617, 0.25, 0.1476], ["Bi", "2e", 0.641, 0.25, 0.6222], ["Sb", "2e", 0.6247, 0.25, 0.881], ["Se", "2e", 0.1191, 0.25, 0.876], ["Se", "2e", 0.1266, 0.25, 0.3716], ["Se", "2e", 0.6016, 0.25, 0.3794]], "relaxed_in": "r²SCAN+rVV10", "starting_structure": "a calculated one from the Alexandria database"}, "values": {"mean_charges_e": {"Bi": 0.88, "Sb": -0.45, "Se": -0.73}, "charges_of_unlike_sites_e": {"Bi1": 0.93, "Bi2": 0.69, "Bi3": 1.02, "Se1": -0.78, "Se2": -0.67, "Se3": -0.76}, "mean_basin_volumes_Å3": {"Bi": 26.1, "Sb": 33.1, "Se": 36.6}}, "ground_state": {"method": "r²SCAN+rVV10", "program": "our DFT code", "energy_above_hull_meV_per_atom": 80, "magnetic_order": "none"}, "run_times": {"this_property": ["Our DFT code, r²SCAN+rVV10 single point with Bader charges (14 atoms, 84 k-points): 17 s on 16 vCPUs (AMD EPYC)."]}}